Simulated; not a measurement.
{"formula": "RuO2", "space_group": "P4_2/mnm", "property": "the optical frequencies, with the atoms that move in each", "method": {"name": "lattice dynamics at Γ, starting from the crystal as relaxed in LDA", "program": "our DFT code", "run_in": "LDA", "as_run": ["Our DFT code calculated the vibrations at Γ by perturbation theory in LDA, for the relaxed crystal."], "in_general": "The harmonic frequencies at the zone centre of the primitive cell are calculated in the ground state's own method and magnetic order, for a metal or an insulator. They leave out the longitudinal shift, anharmonicity and the rest of the zone, so they can't show that a crystal is stable. Against 15 or more crystals' measurements, r²SCAN's and HSE06's highest frequency was typically 2 or 3% off, more if soft. Our DFT code gives the force constants, or VASP the forces on displaced atoms, from which our own scripts take them. The scripts impose the crystal's symmetry and the acoustic sum rule, and find the modes."}, "notes": ["Our DFT code calculated the vibrations at Γ by perturbation theory in LDA, for the relaxed crystal."], "structure": {"cell": {"a": 4.425, "c": 3.075}, "sites": [["Ru", "2a", 0, 0, 0], ["O", "4f", 0.3064, 0.3064, 0]], "relaxed_in": "LDA", "starting_structure": "a measured one from the Crystallography Open Database"}, "values": {"lowest_optical_vibration_at_Γ_in_cm⁻¹": 180, "highest_vibration_at_Γ_without_the_longitudinal_shift_in_cm⁻¹": 740}, "notes_on_the_results": {"notes": ["Optical vibrations at Γ in cm⁻¹, each with the element that has the largest share of its kinetic energy: 180 (100% O), 193 (91% Ru), 294 (×2, 97% Ru), 420 (100% O), 439 (×2, 84% O), 529 (×2, 100% O), 582 (76% O), 608 (91% O), 654 (100% O), 669 (×2, 89% O), 740 (100% O).", "Each element's frequency in cm⁻¹, if one of its atoms moved in every primitive cell, all in step, with the other atoms held, as a root mean square over sites and directions: Ru 281 and O 538. That leaves out the forces between an atom and its own copies, the nearest 3.1 Å away, so an atom that moved alone could be far faster. The root mean square of all the frequencies at Γ, with the three acoustic ones as zero, is 468 cm⁻¹."]}, "run_times": {"this_calculation": ["Our DFT code, LDA DFPT Γ-point phonons with their ground state (6 atoms, 1,408 k-points): 28 s on 16 vCPUs (AMD EPYC)."]}}